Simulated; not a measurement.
{"formula": "Er5Sb3", "space_group": "P6_3/mcm", "property": "relaxed structure and formation energy", "method": {"name": "r²SCAN+rVV10", "program": "our DFT code", "known_error": "On compounds with a large volume per atom in our tests, it missed measured formation enthalpies by 0.06 eV per atom and volumes by 1.7% on average. Its competing phases and elements may have used one too. Put on one zero, their energies agreed within 0.13 meV per atom in nine of ten, but about one magnetic run in fifty ended in another state."}, "notes": ["A learned potential took the relaxation's first steps, and DFT finished it. No distortion of lower symmetry was looked for, except any that an order of spins or orbitals brings, so the crystal may be unstable against one.", "The values with spin–orbit coupling rest on a further run, with no atom moved and the spins started along c. All the others leave it out.", "The hull is built from a list of measured and predicted phases of these elements, in the same method. Most of those were relaxed by a learned potential and then loosely by DFT, which in a few left the potential's cell as it was.", "The states at the Fermi level are averaged over about 0.1 eV.", "A label such as Er1 counts that element's sites, in the structure's order.", "Er is calculated as trivalent, with its 4f electrons held in the core, so their moment and levels are left out. Its PAW file is pslibrary's, regenerated with an added f projector that was set by agreement with VASP.", "Its values with spin–orbit coupling are our DFT code's without it, plus the changes that VASP finds in r²SCAN, since our DFT code can't add it with our PAW files that hold 4f electrons in the core."], "caution": "Some of these results are doubtful; see the notes after them.", "values": {"formation_energy_eV_per_atom": -1.056, "energy_above_hull_meV_per_atom": 0, "band_gap_eV": 0.0, "states_at_fermi_level_per_eV_per_atom": 0.67, "unenhanced_sommerfeld_coefficient_mJ_per_K2_per_mol_of_atoms": 1.58, "density_g_per_cm3": 9.58, "volume_Å3_per_atom": 26.02, "magnetic_order_without_4f_moments": "ferromagnetic", "kind_of_order_is_decided_in_this_method": false, "net_moment_without_4f_moments_μB_per_formula_unit": 0.76, "formation_energy_with_spin_orbit_eV_per_atom": -1.053, "band_gap_with_spin_orbit_eV": 0.0, "dimensions_of_bonding": 3, "is_polar": false, "nearest_neighbours_Å": {"Er–Sb": 3.0, "Er–Er": 3.09}, "neighbours": {"Er1": "8 Er (2 at 3.09 and 6 at 3.72 Å) and 6 Sb at 3.14 Å", "Er2": "5 Sb (2 at 3.00, 1 at 3.22 and 2 at 3.33 Å) and 10 Er (4 at 3.72 and 6 at 3.78 Å)", "Sb": "9 Er at 3.00 to 3.33 Å"}, "shortest_distances_of_other_pairs_Å": {"Sb–Sb": 3.67}, "lowest_mixture_of_other_formulas": [{"formula": "Er2Sb", "space_group": "P4/nmm", "share_of_atoms": 0.75, "formation_energy_eV_per_atom": -0.941, "structure_is_from": "Alexandria"}, {"formula": "ErSb", "space_group": "Fm-3m", "share_of_atoms": 0.25, "formation_energy_eV_per_atom": -1.337, "structure_is_from": "the Materials Project"}], "energy_above_that_mixture_meV_per_atom": -16}, "measured": ["Measured on Er5Sb3 (Pnma): volume 26.66 Å³/atom (diffraction)."], "structure": {"cell": {"a": 8.823, "c": 6.177}, "sites": [["Er", "4d", "1/3", "2/3", 0], ["Er", "6g", 0.2471, 0, 0.25], ["Sb", "6g", 0.6118, 0, 0.25]], "relaxed_in": "r²SCAN+rVV10", "before_relaxation": {"source": "a calculated one from the Materials Project", "space_group": "P6_3/mcm", "cell": {"a": 8.857, "c": 6.241}, "sites": [["Er", "4d", "1/3", "2/3", 0], ["Er", "6g", 0.2472, 0, 0.25], ["Sb", "6g", 0.6116, 0, 0.25]]}}, "notes_on_the_results": {"notes": ["Its only moments lie outside the 4f shells of Er. The real crystal's order would be set by the 4f moments, which are left out.", "The formation energy is relative to hcp Er (with weak ferromagnetic 5d moments in r²SCAN+rVV10; another order or stacking of that metal may lie slightly lower) and rhombohedral Sb.", "Another structure of this formula, a measured one (COD 9007882) in space group Pnma, lies 2 meV per atom above the crystal, which counts as a tie, and its volume is about 2% larger.", "The relaxed crystal is itself among the listed phases, one from the Materials Project, and the Materials Project or the COD lists a sample in its space group.", "Formation energies here have false steps from one lanthanide to the next. The energy above the hull mostly cancels these steps. These calculations overstate the lanthanides' contraction. In our r²SCAN tests against measured cells, insulators' volumes were typically 2% too large with Pr or Nd and 1 to 2% too small with Dy to Tm, against 0.5% too large with Y, La or Lu.", "The magnetic order is undecided, since a rougher run with opposed spins, which are slight within the atomic spheres, ended near or below parallel spins and wasn't followed up. DFT often gives a metal weak moments, outside its 4f shells, that the real one lacks, so this one's may not be real.", "Its states at the Fermi level have no value with spin–orbit coupling, since the ground state and the further runs with it and without it don't all have the same net moment, which may or may not be the coupling's doing."]}, "run_times": {"relaxation_and_ground_state": ["The learned potential PET-OMat, first guess at the structure, which DFT may not use (16 atoms): 10 s on 4 vCPUs (AMD EPYC).", "Our DFT code, r²SCAN+rVV10 single point, 2 runs (16 atoms): 19 s (175 k-points, light settings) and 57 s (36 k-points, spin-polarised) on 4 vCPUs (AMD EPYC).", "Our DFT code, r²SCAN+rVV10 single point, 19 runs: from 11 s (16 atoms, 175 k-points, spin-polarised, light settings) to 5.0 min (32 atoms, 144 k-points, spin-polarised, light settings) on 16 vCPUs (AMD EPYC), summing to 26 min.", "Our DFT code, r²SCAN+rVV10 relaxation (16 atoms, 150 k-points, spin-polarised, 5 steps): 27 s on 16 vCPUs (AMD EPYC).", "Our DFT code, r²SCAN+rVV10 single point with band energies (16 atoms, 288 k-points, bands at 78 k-points, spin-polarised): 69 s on 16 vCPUs (AMD EPYC)."]}}